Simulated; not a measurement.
{"material": "monolayer PdS₂ on Ni(110)", "family": "contacts to monolayer semiconductors", "design": {"channel": "PdS2", "contact": "Ni", "face": "(110)"}, "method": "r²SCAN+rVV10 with PAW at 420 eV and 0.1 eV of Gaussian smearing relaxes one sheet on a slab at least 6.5 Å thick, from a structure that the learned potential PET-MAD has chosen and relaxed. A metal's values are the mean of two thicknesses. The free sheet's band edges are HSE06's, with spin–orbit shifts from r²SCAN in VASP.", "check_against_measurements": {"summary": "Against published spectra of 18 monolayers on clean conductors (such as those of Bruix et al.), hole barriers were 0.20 eV off (root mean square, and 0.64 at worst), and the change from one channel to another 0.13 eV off, while three monolayer transistors' electron barriers (Xing et al. and Liu et al.) were 0.16 to 0.63 eV under the calculated ones. The change from one contact to another is much less sure: in those spectra it was 0.23 eV off, no better than predicting no change (0.20), and in devices, mostly of thicker flakes that were calculated as one sheet, it was 0.34 eV off against 0.42, a gain that rests on one laboratory's series, with only 5 of 14 large calculated changes measured at half their size or more. One more measured contact gave no result, as its relaxation didn't settle. A later comparison, with one spectrum each of MoSSe, WSSe, PtTe₂, phosphorene, arsenene and PbI₂ (such as that of Sakano et al.), was worse: their hole barriers were 0.38 eV off (0.73 for phosphorene), and a change of channel 0.41 eV, against 0.73 for predicting none. Beyond those, only the dichalcogenides of Mo and W, PtSe₂, InSe and GaSe were compared. The other properties, the metallic compounds and most of the other contacts weren't.", "properties": {"electron barrier": {"bar": "missed, with an error of 0.23 eV in a change of contact in spectra, against 0.20 for predicting no change, though it met the bar in devices and, over all the spectra, for a change of channel", "least_change_taken_as_resolved": "0.45 eV"}, "hole barrier": {"bar": "missed, with an error of 0.23 eV in a change of contact in spectra, against 0.20 for predicting no change, though it met the bar in devices and, over all the spectra, for a change of channel", "least_change_taken_as_resolved": "0.45 eV"}}, "failed": {"a barrier's change between two contacts, against spectra": "an error in a change of 0.23 eV, against a bar of 0.40 and 0.20 for predicting no change, though it beat that against devices"}}, "no_result": "The electrons did not reach self-consistency.", "run_times": ["starting structure from the learned potential PET-MAD, 2 runs (122 to 136 atoms): 134 to 140 s each on 16 vCPUs (Intel Xeon).", "r²SCAN+rVV10 relaxation in our DFT code, 2 runs (122 to 136 atoms): 4,541 to 5,817 s each on 60 vCPUs (AMD EPYC, Intel Xeon).", "a step, with no result, 2 runs: 4,721 to 8,903 s each on 60 vCPUs (AMD EPYC, Intel Xeon).", "r²SCAN+rVV10 single point in our DFT code, 2 runs (122 to 136 atoms): 8,376 to 25,974 s each on 60 vCPUs (AMD EPYC)."]}